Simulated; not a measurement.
{"formula": "SrFe4Am3O12", "space_group": "Pm", "property": "plasma frequency and Fermi velocity", "method": {"name": "r²SCAN+U (U = 2.5 eV on Fe)", "program": "The DFT code and BoltzTraP2 26.3.1", "known_error": "In our tests on 28 metals, its plasma frequencies missed the measured ones by 13% in the median and were mostly too high, most of all in the magnets Fe and FeSn, at 1.7 and 2.6 times the measured."}, "notes": ["BoltzTraP2 interpolated the bands from 1156 irreducible k-points. The sums over the Fermi surface are at 300 K, without spin–orbit coupling. The plasma frequency is Drude's, unscreened. All electrons are taken to have one mean free path λ, which isn't calculated. Correlations that make electrons heavier are left out.", "In reality an actinide's 5f bands are much changed by spin–orbit coupling and by correlation, which are left out, so these figures are only a rough guide wherever those bands reach the Fermi level.", "These figures depend on the U, and this method can leave a real Mott insulator metallic.", "These are the figures of the magnetic order that is given, and can change much with that order.", "The remaining notes are on the crystal's structure and ground state.", "Nearly all the compounds of Am from which the hull is built are copies of like elements' compounds, so a missing competing phase is likelier than usual.", "A partly filled 5f shell has several states in r²SCAN, and a calculation can end in one that is up to 0.1 eV per atom above the lowest, with another gap and another ranking of the magnetic orders. In our tests against measurement, r²SCAN bound trivalent americium too weakly, by about 0.8 eV for each Am atom, and tetravalent by 0.4. So it can make americium divalent where it really isn't.", "The ground state's moments on americium are the spins alone, without the orbital moments that spin–orbit coupling brings. In trivalent americium, the usual kind, the orbital moment cancels the spin, so americium may really have no moment.", "r²SCAN puts the filled 5f levels of americium too high and the empty ones too low, which can close a gap, and then makes its magnetic order unreliable.", "r²SCAN+U can choose the wrong magnetic order, or give one to a crystal that really has none."], "caution": "The crystal's structure or ground state is in some doubt; see the notes after the results.", "values": {"plasma_frequency_eV": 0.43, "rms_fermi_velocity_1e5_m_per_s": 0.4, "resistivity_times_mean_free_path_1e-16_ohm_m2": 123, "lowest_plasma_frequency_eV": 0.21, "highest_plasma_frequency_eV": 0.67, "resistivity_times_mean_free_path_along_best_axis_1e-16_ohm_m2": 54.5, "resistivity_times_mean_free_path_along_worst_axis_1e-16_ohm_m2": 452, "spin_polarisation_of_current_percent": 100}, "structure": {"cell": {"a": 5.463, "b": 7.761, "c": 5.565, "beta": 90.22}, "sites": [["Sr", "1a", 0.0032, 0, -0.0107], ["Fe", "2c", 0.0048, 0.2502, 0.5261], ["Fe", "2c", 0.5116, 0.25, 0.0213], ["Am", "1a", 0.5052, 0, 0.4795], ["Am", "1b", 0.0104, 0.5, 0.0678], ["Am", "1b", 0.5047, 0.5, 0.5623], ["O", "1a", 0.0893, 0, 0.5365], ["O", "1a", 0.458, 0, 0.0546], ["O", "1b", 0.5954, 0.5, -0.0119], ["O", "1b", 0.9301, 0.5, 0.5104], ["O", "2c", 0.2039, 0.2992, 0.8298], ["O", "2c", 0.314, 0.2924, 0.3293], ["O", "2c", 0.6886, 0.2149, 0.7041], ["O", "2c", 0.8136, 0.2343, 0.2203]], "relaxed_in": "r²SCAN+U (U = 2.5 eV on Fe)", "starting_structure": "a guess, made by putting other elements into another crystal's structure, with its cell estimated from like compounds, by learned potentials and a fit to DFT's volumes"}, "ground_state": {"method": "r²SCAN+U", "program": "dft", "energy_above_hull_meV_per_atom": 31, "magnetic_order": "ferrimagnetic"}, "notes_on_the_results": {"notes": ["The plasma frequency is 0.67 eV along b, 0.26 at 16° from [10−1] and 0.21 at 15° from [101], with a root mean square of 0.43.", "The resistivity times λ is 54.5 × 10⁻¹⁶ Ω m² along b, 264 at 7° from [10−1] and 452 at 6° from [101], with a harmonic mean of 123.", "The mean plasma frequency is 0.43 eV for the majority spin and 0.00 eV for the minority spin, which add in squares. In these sums the two spins have 0.52 and 0.00 states per eV and atom. With one relaxation time, the current's spin polarisation is 100%, in favour of the majority spin.", "The remaining notes are on the crystal's structure and ground state.", "The crystal comes out as a metal with its U, which suits insulators: a U favours moments, and an order of charges or orbitals that would open a gap can be missed."]}, "run_times": {"this_property": ["r²SCAN+U single point with band energies, 7 runs (20 atoms, 378 k-points, spin-polarised): from 10 min (bands at 422 k-points) to 20 min (bands at 385 k-points) on 16 vCPUs (Intel Xeon), summing to 1.7 h.", "BoltzTraP2, band interpolation and Boltzmann transport, 3 runs (20 atoms, 9 bands): from 3 s (148 irreducible k-points) to 6 s (1,156 irreducible k-points) on 4 vCPUs (AMD EPYC), summing to 12 s.", "Together these used 27 vCPU-hours."]}}